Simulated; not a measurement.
{"formula": "RhAs3", "space_group": "Im-3", "property": "the elastic constants, and the bulk, shear and Young's moduli", "method": {"name": "small strains, starting from the crystal as relaxed in vdW-DF2", "program": "VASP 6.6.1", "run_in": "vdW-DF2", "as_run": ["VASP strained the relaxed crystal, in vdW-DF2."], "in_general": "The cell is strained slightly along each independent direction, its atoms are relaxed, and the elastic constants are read from the stresses, in the ground state's own method and magnetic order. The moduli are Hill's means for a dense polycrystal at 0 K. They say how a perfect crystal gives at first, and nothing of when it yields or breaks. Our DFT code, VASP or ABINIT gives the forces and stresses, and our own scripts fit the constants to them. Outside our DFT code they also relax the atoms, and they correct VASP's stress for its cutoff."}, "notes": ["VASP strained the relaxed crystal, in vdW-DF2."], "structure": {"cell": {"a": 8.875}, "sites": [["Rh", "8c", 0.25, 0.25, 0.25], ["As", "24g", 0, 0.1453, 0.3476]], "relaxed_in": "vdW-DF2", "starting_structure": "a measured one from the Crystallography Open Database"}, "values": {"bulk_modulus_in_GPa": 83, "shear_modulus_in_GPa": 58, "Young's_modulus_in_GPa": 142}, "notes_on_the_results": {"notes": ["Elastic constants in GPa (atoms relaxed under strains of about 2%): C₁₁ = 166, C₁₂ = 41.9, C₄₄ = 55.8.", "A polycrystal, by Hill's mean: bulk modulus 83.3 GPa, shear modulus 58.2 GPa, Young's modulus 142 GPa, Poisson's ratio 0.22."]}, "run_times": {"this_calculation": ["The learned potential PET-OMat, finite-difference Hessian to precondition DFT's relaxation, 2 runs (16 atoms): 10 s each on 4 vCPUs (AMD EPYC).", "VASP, vdW-DF2 relaxation in a fixed cell for the elastic constants, 2 runs (16 atoms, 8×8×8 k-mesh): 20 min (3 steps) and 40 min (4 steps) on 32 vCPUs (AMD EPYC).", "Together these used 32 vCPU-hours."]}}